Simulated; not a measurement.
{"formula": "La2Pt4AgGe3", "space_group": "P-4m2", "property": "optical response and colour of a metal", "method": {"name": "r²SCAN", "program": "dft", "known_error": "In our tests on 21 metals, its reflectance near 633 nm missed the measured one by 4 percentage points in the median, but by 19 to 28 in copper, TiN and AuAl₂, and in an earlier test by 38 in VN."}, "notes": ["The spectrum is that of independent particles, without local fields or spin–orbit coupling. The free electrons' damping isn't calculated, but taken as 0.1 eV. The transitions between bands are smeared by 0.1 eV, and their lifetimes, which would smooth peaks and dips, are left out.", "A reflectance is a flat surface's at normal incidence, and the colour is that of its mirror reflection in daylight. They and ε are means over polarisations. The film is free-standing and has that mean ε, and the sunlight is AM1.5G. The sphere is far smaller than the wavelength, and a value for a range is a mean over photon energy.", "r²SCAN misplaces the f levels of La, so the transitions from or to them are unreliable.", "The lowest plasmon is taken as the first energy at which ε₁ rises through zero with an ε₂ under 2, or under 5 if that zero is sharp. The strongest peak of energy loss can lie far higher. Over 8 eV ε₁ often grazes zero, so the plasmon can be many eV wide, and another zero could have counted. Its energy hasn't been tested against measurement."], "structure": {"cell": {"a": 4.383, "c": 10.341}, "sites": [["La", "2g", 0, 0.5, 0.2535], ["Pt", "1a", 0, 0, 0], ["Pt", "1b", 0.5, 0.5, 0], ["Pt", "2g", 0, 0.5, 0.6418], ["Ag", "1c", 0.5, 0.5, 0.5], ["Ge", "1d", 0, 0, 0.5], ["Ge", "2g", 0, 0.5, 0.8759]], "relaxed_in": "r²SCAN", "starting_structure": "a calculated one from the Alexandria database"}, "values": {"unscreened_plasma_energy_of_free_electrons_eV": 4.21, "least_unscreened_plasma_energy_over_polarisations_eV": 3.1, "polarisation_of_plasmon_and_onset": "across c", "lowest_plasmon_eV": 13.16, "interband_onset_eV": null, "reflectance_percent": {"450 nm": 45, "550 nm": 44, "633 nm": 49, "650 nm": 50}, "permittivity_at_633_nm": {"ε1": 0.4, "ε2": 13}, "interband_ε2": {"0.5 eV": 58, "0.75 eV": 42, "1 eV": 28, "1.25 eV": 20, "1.5 eV": 17, "2 eV": 13, "3 eV": 10, "5 eV": 8.0}, "colour_CIELAB": {"L*": 73, "a*": 3, "b*": 1, "C*": 3}, "sunlight_absorbed_by_an_opaque_piece_percent": 45, "daylight_through_a_10_nm_film_percent": 33, "width_of_hyperbolic_range_eV": 0.0, "absorption_of_a_small_sphere_in_water_um2_per_um3": {"400 to 700 nm": 18, "700 to 1350 nm": 7.5}, "mean_interband_ε2_from_800_to_2500_nm": 30}, "ground_state": {"method": "r²SCAN", "program": "dft", "energy_above_hull_meV_per_atom": 53, "magnetic_order": "none"}, "notes_on_the_results": {"notes": ["The free electrons' plasma energy is 4.21 eV (4.7 across c and 3.1 along c). The plasmon is given for light polarised across c, where the crystal conducts best. That polarisation's ε₁ first rises through zero at 1.62 eV, but with an ε₂ of 12 that is too damped to count as a plasmon. The lowest zero that is sharp, or has little loss, is the plasmon at 13.16 eV.", "For light polarised across c, the ε₂ of the transitions between bands is already over 1 at 0.3 eV, the lowest energy that is looked at, so no onset is given. A clear window, in which it stays under 1 just above the plasmon, is looked for only where the plasmon lies under 5 eV.", "At 633 nm, by axis, ε is 3.2 + 15i across c and −5.2 + 10i along c. Depending on the polarisation, it reflects 45% across c and 56% along c, a contrast of 10 points by the unrounded values.", "The absorption of a small sphere of it in water has no strong, clear peak between 0.5 and 5 eV, but rises to 54 μm² per μm³ by 5 eV. The sphere's plasmon needs ε₁ near −3.5 and a small ε₂.", "From 5.10 eV to 6.09 eV, ε₁ is negative for one polarisation and positive for another, and that is the widest of several such stretches. But to count as hyperbolic it has to be larger in size than ε₂ in both, and no such range is 0.05 eV wide. Within that stretch it comes nearest at 5.80 eV, where ε is 0.85 + 7.1i across c and −0.90 + 7.2i along c."]}, "run_times": {"this_property": ["r²SCAN single point with independent-particle optics (10 atoms, 294 k-points, 147-point k-mesh for the optics, 183 bands, k·p interpolation between the k-points): 2.1 min on 4 vCPUs (AMD EPYC)."]}}